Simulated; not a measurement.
{"formula": "GaPOS3", "space_group": "P1", "property": "piezoelectric response", "method": {"name": "r²SCAN, from the Berry phases and stresses of strained cells, the Born charges and the vibrations at Γ, at 0 K", "program": "dft", "known_error": "In our tests of r²SCAN on three crystals like wurtzite, d₃₃ was 2 to 20% from the measured one, and a soft crystal's coefficients, or those whose electrons' and atoms' parts largely cancel, can be much further off."}, "notes": ["The coefficients are the independent ones of one domain, in Voigt's notation, with x along a and y in the plane of a and b. e is for a held strain, and d for a free crystal. Both change sign in the inverted crystal.", "The remaining notes are on the crystal's structure and ground state.", "The gap in r²SCAN is typically 20 to 30% too narrow, by our tests."], "structure": {"cell": {"a": 5.267, "b": 5.681, "c": 5.624, "alpha": 119.63, "beta": 115.01, "gamma": 91.4}, "sites": [["Ga", "1a", 0, 0, 0], ["P", "1a", 0.7671, 0.2409, 0.4839], ["O", "1a", 0.8597, 0.0136, 0.2656], ["S", "1a", 0.1234, 0.5986, 0.7836], ["S", "1a", 0.4222, 0.3528, 0.2632], ["S", "1a", 0.6344, 0.1056, 0.7001]], "relaxed_in": "r²SCAN", "starting_structure": "a calculated one from the Open Quantum Materials Database"}, "values": {"largest_longitudinal_e_C_per_m2": 0.2, "largest_longitudinal_d_pC_per_N": 4.9, "largest_shear_d_pC_per_N": 12.7, "size_of_hydrostatic_d_pC_per_N": 2.9, "largest_longitudinal_g_mV_m_per_N": 85.1, "largest_thickness_coupling_k2_percent": 1.0, "largest_shear_thickness_coupling_k2_percent": 1.9, "largest_clamped_film_e31f_C_per_m2": 0.26, "largest_harvesting_figure_GPa": 0.89, "e_C_per_m2": {"e11": 0.07, "e12": 0.09, "e13": 0.02, "e14": 0.03, "e15": -0.02, "e16": -0.01, "e21": -0.07, "e22": 0.03, "e23": 0.03, "e24": -0.05, "e25": 0.04, "e26": 0.03, "e31": 0.14, "e32": -0.16, "e33": -0.03, "e34": 0.0, "e35": 0.03, "e36": 0.17}, "d_pC_per_N": {"d11": 2.1, "d12": 2.7, "d13": -1.9, "d14": 0.9, "d15": -0.3, "d16": 0.0, "d21": -1.8, "d22": 0.2, "d23": 1.2, "d24": -1.8, "d25": 1.1, "d26": 2.0, "d31": 4.2, "d32": -1.7, "d33": -2.3, "d34": -1.6, "d35": 2.5, "d36": 11.1}}, "ground_state": {"method": "r²SCAN", "program": "dft", "energy_above_hull_meV_per_atom": 61, "magnetic_order": "none"}, "notes_on_the_results": {"notes": ["Elastic constants, with the atoms free and no field: C₁₁ = 53.8, C₁₂ = 3.1, C₁₃ = 28.2, C₂₂ = 48.6, C₂₃ = 26.3, C₃₃ = 56.2, C₄₄ = 30.9, C₅₅ = 35.3 and C₆₆ = 16.7 GPa, among others.", "The longitudinal e is largest in size along (x, y, z) = (−0.53, 0.66, 0.53), at −0.20 C/m². Of that, +0.37 comes from the electrons with the atoms held, and −0.57 from the atoms' shifts, to which the vibration at 978 cm⁻¹ (69% O and 31% P, by kinetic energy) gives −0.47.", "A plate's most nearly longitudinal thickness vibration has a coupling k² of up to 1.0%, with the plate's normal along (x, y, z) = (−0.54, 0.72, 0.43). Along it, the static permittivity with the cell held is 6.4, and the stiffness against stretching is 55 GPa. A shear thickness vibration's k² is up to 1.9%, with the normal along (x, y, z) = (−0.76, 0.22, 0.61). Its motion is along (x, y, z) = (0.11, 0.99, 0.12), with an e of 0.15 C/m² in size and a stiffness at zero field of 21.4 GPa. The static permittivity along that normal is 5.8.", "In a film that its substrate holds in the plane, the transverse coefficient e₃₁,f, which is the charge on its faces for a stretch in the plane, is up to 0.26 C/m² in size, with the film's normal along (x, y, z) = (0.31, 0.12, 0.94). With that normal, e₃₁,f is +0.26 C/m² for a stretch along (x, y, z) = (0.85, 0.42, −0.33), against −0.18 for one across that. Of the +0.26, −0.38 comes from the electrons with the atoms held, and +0.64 from the atoms' shifts. The harvesting figure e₃₁,f²/ε is up to 0.89 GPa, with the normal along (x, y, z) = (0.28, 0.14, 0.95), where the film's relative permittivity is 8.3.", "In size, the largest longitudinal d is 4.9 pC/N, along (x, y, z) = (−0.53, 0.67, 0.53). The largest voltage coefficient g of a plate with electrodes on its faces, which is d over the free crystal's permittivity, both along its normal, is 85.1 mV m/N, along (x, y, z) = (−0.58, 0.64, 0.50). The largest shear coefficient of any cut is 12.7 pC/N in size, with the field along (x, y, z) = (0.00, −0.09, 1.00), and the shear in the plane normal to the field. The hydrostatic coefficient, which is the polarisation that an equal pressure on all sides gives, is 2.9 pC/N in size."]}, "run_times": {"this_property": ["r²SCAN DFPT Γ-point phonons, permittivity and Born charges with their ground state (6 atoms, 80 k-points, further k-points of its own for the field's response): 13 s on 16 vCPUs (AMD EPYC).", "r²SCAN single point with Berry-phase polarisation, 13 runs (6 atoms, 5×5×5 k-mesh): 7 to 14 s each on 4 vCPUs, summing to 2.4 min.", "Together these used 13 vCPU-minutes."]}}